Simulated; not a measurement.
{"formula": "KYb(SO4)2", "space_group": "P-1", "property": "Bader charges", "method": {"name": "r²SCAN, with Bader's analysis of the density", "program": "our DFT code", "known_error": "In our tests on over 100 crystals, our DFT code's and VASP's mean charges of an element differed by 0.01 e in the median, and by about 0.3 e at most, in perchlorates, where our DFT code's match a calculation with all the electrons."}, "notes": ["A Bader charge is not an oxidation state: in a salt it's usually smaller, and in an alloy it also counts how the atoms share the space.", "Our own script averages the atoms' charges, and gives any maximum of the density on a bond between two like atoms of a non-metal or metalloid to those atoms.", "The values leave out spin–orbit coupling.", "The remaining notes are on the crystal's structure and ground state.", "r²SCAN binds trivalent Yb too weakly, by about 0.6 eV for each Yb atom beyond its usual error, and divalent YbCl₂ by 0.4, in our tests against measurement. It also puts Yb's filled 4f levels too high, which narrows the gap of a compound of divalent Yb or closes it.", "Beside the open 4f shell of trivalent Ce, Eu or Yb, the gap in r²SCAN usually opens at the 4f levels, and was 4 to 8 times too narrow in our tests on five oxides.", "r²SCAN can choose the wrong magnetic order, or give one to a crystal that really has none."], "caution": "The crystal's structure or ground state is in some doubt; see the notes after the results.", "structure": {"cell": {"a": 5.41, "b": 6.777, "c": 8.646, "alpha": 98.14, "beta": 93.23, "gamma": 89.09}, "sites": [["K", "2i", 0.2595, 0.3358, 0.2935], ["Yb", "2i", 0.2114, 0.1963, 0.7731], ["S", "2i", 0.2532, 0.8229, 0.4331], ["S", "2i", 0.2566, 0.7278, 0.9493], ["O", "2i", 0.039, 0.6852, 0.4266], ["O", "2i", 0.0792, 0.6883, 0.0647], ["O", "2i", 0.1744, 0.9673, 0.327], ["O", "2i", 0.1926, 0.9183, 0.894], ["O", "2i", 0.244, 0.5655, 0.8159], ["O", "2i", 0.312, 0.9187, 0.5936], ["O", "2i", 0.4735, 0.7068, 0.3762], ["O", "2i", 0.4892, 0.2625, 0.9773]], "relaxed_in": "r²SCAN", "starting_structure": "a guess, made by putting other elements into another crystal's structure, and relaxing or resizing it with learned potentials"}, "values": {"mean_charges_e": {"K": 0.9, "Yb": 2.31, "S": 4.11, "O": -1.43}, "mean_basin_volumes_Å3": {"K": 19.4, "Yb": 12.0, "S": 3.3, "O": 14.8}}, "ground_state": {"method": "r²SCAN", "program": "our DFT code", "energy_above_hull_meV_per_atom": 0, "magnetic_order": "ferromagnetic", "kind_of_order_is_decided_in_this_method": false}, "notes_on_the_results": {"notes": ["The remaining notes are on the crystal's structure and ground state.", "The magnetic order is undecided, since the lowest states are too close to rank with confidence."]}, "run_times": {"this_property": ["Our DFT code, r²SCAN single point with Bader charges (24 atoms, 144 k-points, spin-polarised): 7.8 min on 16 vCPUs (Intel Xeon)."]}}